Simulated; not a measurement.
{"formula": "CuMn2O4", "space_group": "I4_1/amd", "property": "surface energy and work function", "of": {"face": "(0 0 1)", "termination": "half a plane of Cu, with 2 O at 0.90 Å beneath it as cut"}, "method": {"name": "r²SCAN on a slab", "program": "dft", "known_error": "In our r²SCAN tests on four faces of Fe and Ni, work functions were 0.25 to 1.0 eV too low, and Fe's mean surface energy matched measurement; other magnets' are untested."}, "notes": ["The slab was started in the crystal's magnetic order, and no other was tried at the face.", "The surface stress is rough: in our test on one face of a metal, it went from 0.8 to 1.9 N/m with the mesh and the thickness.", "The moments are sizes, for each element's outermost atoms, however deep those lie. Each is within a sphere whose radius is about 0.4 of its atom's shortest bond, so a change in that bond at the face changes the value by that alone.", "The cut leaves half of one plane on each side, and a face that ends in a whole plane can have very different values.", "The cut breaks 11.2 Mn–O (1.91 Å) and 5.6 Cu–O (1.99 Å) bonds per nm², for the two new faces together.", "The slab's atoms weren't shaken in DFT, so any distortion that orders the orbitals at the face may have been missed. In our tests with a U on six faces whose ions have a choice of orbitals, shaking lowered two surface energies, by 12 and 23%.", "The slab is bare and stoichiometric. A learned potential (PET-OMat) chose its cut and starting positions, from which r²SCAN relaxed it, with its middle held. A reconstruction may have been missed, and no other thickness was tried.", "The remaining notes are on the crystal's structure and ground state.", "r²SCAN binds monovalent Cu in oxides too weakly against divalent Cu and the metal, by about 0.1 eV for each Cu atom in our test against measurement. So it makes Cu₂O unstable against CuO and Cu, though the real one is stable.", "Without a U, r²SCAN can turn an insulating oxide or halide with moments into a metal.", "r²SCAN can give a metal moments that are too large, or that the real one lacks, and can choose the wrong order."], "caution": "Some of these results are doubtful; see the notes after them.", "values": {"surface_energy_J_per_m2": 0.75, "work_function_eV": 4.52, "tensile_surface_stress_averaged_over_directions_N_per_m": 3.2, "outer_atoms_move_out_from_slab_middle_A": {"Cu": -0.67}, "moment_within_spheres_of_topmost_atoms_μB": {"Mn": 3.22}, "their_moment_within_spheres_in_the_crystal_μB": {"Mn": 2.98}}, "structure": {"origin_choice": 2, "cell": {"a": 5.987, "c": 7.997}, "sites": [["Cu", "4a", 0, 0.75, 0.125], ["Mn", "8d", 0, 0, 0.5], ["O", "16h", 0, 0.0272, 0.262]], "relaxed_in": "r²SCAN", "starting_structure": "a calculated one from the Materials Project", "slab": {"atoms": 84, "thickness_A": 12.0, "surface_cell": {"a": 8.47, "b": 8.47, "gamma": 90.0}}}, "ground_state": {"method": "r²SCAN", "program": "dft", "energy_above_hull_meV_per_atom": 28, "magnetic_order": "antiferromagnetic"}, "notes_on_the_results": {"notes": ["In r²SCAN+U (U = 1.7 eV on Mn) the crystal is a metal. Here it's relaxed and cut without the U, which our slabs keep only for closed shells, or for magnets with a clear gap. The slab's d or f electrons may still have settled in other orbitals than the crystal's, which isn't checked directly.", "Another cut of this face gives 0.76 J/m², as the mean of its two sides.", "Another cut of this face gives 0.74 J/m², as the mean of its two sides.", "The remaining notes are on the crystal's structure and ground state.", "The crystal's relaxation began in space group Fd-3m with 14 atoms in the primitive cell, and didn't keep that symmetry.", "Another structure of this formula, one from the Materials Project in space group Imma, lies 15 meV per atom below the crystal.", "Against the structure on which the magnetic orders were first compared, the lowest one's relaxation strains the crystal by up to 4.2%."]}, "run_times": {"this_property": ["The learned potential PET-OMat, first guess at the structure, which DFT may not use (14 atoms): 11 s on 4 vCPUs (AMD EPYC).", "The learned potential PET-OMat, screening and relaxations of candidate slabs, 4 runs: from 92 s (at most 134 atoms, 1 face) to 6.1 min (at most 96 atoms, 12 faces) on 16 vCPUs (AMD EPYC), summing to 15 min.", "r²SCAN relaxation in a fixed cell, 7 runs (spin-polarised, cell with vacuum): from 1.8 min (42 atoms, 49 k-points, 6 steps) to 10 min (84 atoms, 28 k-points, 12 steps) on 16 vCPUs (AMD EPYC), summing to 48 min.", "r²SCAN single point, 14 runs (spin-polarised): from 46 s (14 atoms, 1,400 k-points) to 9.3 min (84 atoms, 50 k-points, cell with vacuum) on 16 vCPUs (AMD EPYC), summing to 61 min.", "r²SCAN single point with band energies, 2 runs (84 atoms, spin-polarised, cell with vacuum): 7.9 min (49 k-points, bands at 16 k-points) and 8.1 min (60 k-points, bands at 22 k-points) on 16 vCPUs (AMD EPYC).", "Together these used 37 vCPU-hours.", "These runs were for 7 cuts of its faces together."]}}